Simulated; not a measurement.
{"formula": "C30H16Cl2CuN4O4", "space_group": "P-1", "property": "magnetic ground state among collinear orders", "method": {"name": "r²SCAN+rVV10", "program": "dft", "known_error": "On insulators without a U in our tests, it told rightly whether a magnet has a net moment or is an antiferromagnet in 124 of 135, missed measured ordered moments by 0.4 μB on average, and gave an order to 9 of 22 that really have none. Its competing phases and elements may have used any of our builds. Put on one zero, their energies agreed within 0.13 meV per atom in nine of ten, but about one magnetic run in fifty ended in another state."}, "notes": ["The moments are spins alone, and a site's is that within a sphere whose radius is about 0.4 of its atom's shortest bond.", "A label such as N1 counts that element's sites, in the structure's order.", "r²SCAN binds monovalent Cu in halides too weakly against divalent Cu and the metal, by 0.3 to 0.5 eV for each Cu atom in our tests against measurement. So it makes the real CuCl, CuBr and CuI unstable, and halides with less Cu too stable.", "Without a U, the gap in r²SCAN+rVV10 of a compound with moments on an open d shell can be several times too narrow."], "caution": "Some of these results are doubtful; see the notes after them.", "values": {"magnetic_order": "ferromagnetic", "kind_of_order_is_decided_in_this_method": false, "net_moment_μB_per_formula_unit": 1.0, "magnetisation_T": 0.02, "site_moments_μB": {"N1": 0.05, "Cu": 0.61, "Cl": 0.09}, "list_of_orders": [{"order": "spins opposed in all of the Cu–Cu pairs at 7.59 Å, none at 8.69 Å and all at 9.39 Å", "energy_meV_per_magnetic_atom": -0.1}, {"order": "spins opposed in none of the Cu–Cu pairs at 7.59 Å, none at 8.69 Å and all at 9.39 Å", "energy_meV_per_magnetic_atom": -0.1}, {"order": "spins opposed in all of the Cu–Cu pairs at 7.59 Å, all at 8.69 Å and all at 9.39 Å", "energy_meV_per_magnetic_atom": -0.1}, {"order": "spins opposed in none of the Cu–Cu pairs at 7.59 Å, all at 8.69 Å and all at 9.39 Å", "energy_meV_per_magnetic_atom": -0.1}, {"order": "parallel spins", "energy_meV_per_magnetic_atom": 0}]}, "structure": {"cell": {"a": 7.595, "b": 8.693, "c": 9.386, "alpha": 89.76, "beta": 105.27, "gamma": 97.3}, "sites": [["N", "2i", 0.1123, 0.0574, 0.8277], ["N", "2i", 0.2933, 0.2577, 0.7384], ["H", "2i", 0.0462, 0.4004, 0.4335], ["H", "2i", 0.0601, 0.2259, 0.231], ["H", "2i", 0.1548, 0.6851, 0.4006], ["H", "2i", 0.2523, 0.6509, 0.0267], ["H", "2i", 0.3236, 0.9493, 0.4307], ["H", "2i", 0.4235, 0.2385, 0.2802], ["H", "2i", 0.4511, 0.8416, 0.9194], ["H", "2i", 0.5146, 0.4886, 0.6227], ["Cu", "1a", 0, 0, 0], ["C", "2i", 0.0243, 0.8107, 0.6955], ["C", "2i", 0.0341, 0.7137, 0.582], ["C", "2i", 0.1244, 0.959, 0.7154], ["C", "2i", 0.1447, 0.7617, 0.4883], ["C", "2i", 0.1756, 0.3271, 0.9313], ["C", "2i", 0.1913, 0.1981, 0.8311], ["C", "2i", 0.232, 0.0096, 0.6177], ["C", "2i", 0.2421, 0.9093, 0.5056], ["C", "2i", 0.2742, 0.4639, 0.8848], ["C", "2i", 0.3098, 0.6158, 0.9398], ["C", "2i", 0.3251, 0.1688, 0.626], ["C", "2i", 0.3475, 0.4192, 0.7708], ["C", "2i", 0.4205, 0.722, 0.8791], ["C", "2i", 0.4572, 0.5233, 0.7093], ["C", "2i", 0.4918, 0.6762, 0.7659], ["O", "2i", 0.0933, 0.3092, 0.0265], ["O", "2i", 0.4148, 0.2249, 0.5442], ["Cl", "2i", 0.2762, 0.9463, 0.1366]], "relaxed_in": "r²SCAN+rVV10", "starting_structure": "a measured one from the Crystallography Open Database"}, "ground_state": {"method": "r²SCAN+rVV10", "program": "dft", "energy_above_hull_meV_per_atom": 259}, "notes_on_the_results": {"notes": ["By their coarse meshes of k-points, the list's energies can be several meV off.", "Its volume ends 5% smaller than in the measured structure from which it began. The calculation leaves out thermal and zero-point expansion.", "The magnetic order is undecided, since the lowest states are too close to rank with confidence. One of them has opposed spins and no net moment, and the values are for another. The spins lie 7.6 Å or more apart and hardly couple, so they would be paramagnetic at all but the lowest temperatures.", "No state is clearly lower than this one, of those found from nine collinear starts. The list's distances and energies, per Cu, are from rougher runs with fewer k-points, on the structure relaxed from parallel spins. With the full k-points, and relaxed only where that promised a gain, the best other state lies 0.1 meV per Cu lower. That is so slight that parallel spins are shown by convention. The list leaves out further states, from 0.0 up."]}}